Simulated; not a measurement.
{"formula": "V2Ni6Pt", "space_group": "C2/m", "property": "magnetic ground state among collinear orders", "method": {"name": "r²SCAN", "program": "dft", "known_error": "On metals of V to Ni other than oxides and halides in our tests, it told rightly whether a magnet has a net moment or is an antiferromagnet in 82 of 96, made strong magnets' net moments 14% too large on average, and gave moments to 13 of 22 that have no magnetic order. Its competing phases and elements may have used any of our builds. Put on one zero, their energies agreed within 0.13 meV per atom in nine of ten, but about one magnetic run in fifty ended in another state."}, "notes": ["The values leave out spin–orbit coupling."], "structure": {"cell": {"a": 8.092, "b": 3.534, "c": 7.611, "beta": 109.26}, "sites": [["V", "4i", 0.3218, 0, 0.7622], ["Ni", "4i", 0.0028, 0, 0.3382], ["Ni", "4i", 0.3331, 0, 0.1189], ["Ni", "4i", 0.3342, 0, 0.4474], ["Pt", "2a", 0, 0, 0]], "relaxed_in": "r²SCAN", "starting_structure": "a calculated one from the Alexandria database"}, "values": {"magnetic_order": "none", "kind_of_order_is_decided_in_this_method": true, "net_moment_μB_per_formula_unit": 0.0}, "ground_state": {"method": "r²SCAN", "program": "dft", "energy_above_hull_meV_per_atom": 33}, "notes_on_the_results": {"notes": ["No lower state came from starting with parallel or opposed spins."]}}